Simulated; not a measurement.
{"formula": "TiRhPdCu", "space_group": "F-43m", "property": "orbital make-up of the electronic states", "method": {"name": "r²SCAN, with Löwdin's projections of the states", "program": "our DFT code", "known_error": "In our tests on 61 crystals, our DFT code and VASP agreed within 0.05 eV on a centre and 1 point on a share nine times in ten, but another choice of orbitals often changes a share by 10 to 60% of itself, and typically moves a centre by 0.1 eV, or by 0.3 for an early metal's d and 0.7 for a metal's p."}, "notes": ["Our DFT code projects the states on free atoms' orbitals, made orthogonal by Löwdin's method, and our own script averages over energy, so counts and shares are approximate.", "A shell's centre is the mean energy of the middle 80% of its filled states, over all its element's atoms, and its marks are the means around their 10% and 90% points. Its count includes its share of the bonds, so a formally empty shell has one too.", "Energies are from the Fermi level, and states are counted down to −12 eV, or −17 for Ti 3d. A shell may have gaps between its marks, so its centre is a mean and needn't be a level. Weight in a distant band can pull a mark far out, and the centre too.", "Densities of states are of both spins, and are converged to about 5%, except beside narrow peaks and in dips. Those at the Fermi level are averaged over about 0.1 eV, so beside a steep edge they take in its tail.", "The rest of the states lies in shells that aren't named, such as most elements' outer s, or in no orbital, as between the atoms. Most metals' empty p shells aren't projected on, so their neighbours' counts and shares take in part of that weight."], "values": {"filled_shells": {"Ti 3d": {"electrons_per_atom": 2.7, "centre_eV": -2.88, "lower_mark_eV": -5.3, "upper_mark_eV": -0.6}, "Rh 4d": {"electrons_per_atom": 8.4, "centre_eV": -3.0, "lower_mark_eV": -5.1, "upper_mark_eV": -1.3}, "Pd 4d": {"electrons_per_atom": 9.2, "centre_eV": -4.14, "lower_mark_eV": -5.4, "upper_mark_eV": -2.0}, "Cu 3d": {"electrons_per_atom": 9.7, "centre_eV": -2.72, "lower_mark_eV": -4.5, "upper_mark_eV": -1.4}}, "states_at_the_fermi_level_per_eV_per_atom": 0.37, "mean_states_per_eV_per_atom_in_ranges_from_the_fermi_level": {"−1.5 to 0 eV": 0.73, "−0.3 to 0 eV": 0.2, "0 to 0.3 eV": 0.69, "0 to 1.5 eV": 0.85}, "shares_at_the_fermi_level_percent": {"Ti 3d": 50, "Rh 4d": 18, "Pd 4d": 8, "Cu 3d": 4, "the rest": 20}, "states_at_the_fermi_level_per_eV_per_atom_of_its_element": {"Ti 3d": 0.74, "Rh 4d": 0.26, "Pd 4d": 0.12, "Cu 3d": 0.057}}, "structure": {"cell": {"a": 6.044}, "sites": [["Ti", "4a", 0, 0, 0], ["Rh", "4c", 0.25, 0.25, 0.25], ["Pd", "4d", 0.75, 0.75, 0.75], ["Cu", "4b", 0.5, 0.5, 0.5]], "relaxed_in": "r²SCAN", "starting_structure": "a calculated one from the Alexandria database"}, "ground_state": {"method": "r²SCAN", "program": "our DFT code", "energy_above_hull_meV_per_atom": 40, "magnetic_order": "none"}, "notes_on_the_results": {"notes": ["Within 1.5 eV of the Fermi level the density of states, per eV and atom and averaged over about 0.1 eV, is highest (2.25) at the lower end of that range. Within 1.5 eV of the Fermi level it is lowest (0.16) at −0.20 eV."]}, "run_times": {"this_property": ["Our DFT code, r²SCAN single point with density of states (4 atoms, 10×10×10 k-mesh, 19×19×19 k-mesh for the density of states): 13 s on 4 vCPUs (AMD EPYC)."]}}